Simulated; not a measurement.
{"formula": "Y3CuGeSe7", "space_group": "P6_3", "property": "point defect", "of": {"defect": "Ge on Y's site"}, "method": {"name": "r²SCAN supercell at one k-point, searched from several starting structures in PBEsol, corrected for its size, and set against HSE06's band edges", "program": "VASP 6.6.1, with our DFT code for the band edges and the permittivity, and pydefect 0.10.1 for the correction"}, "notes": ["Charges from +1 to −1 were calculated, in a supercell of 48 atoms whose images lie 10.3 Å apart. There, at one mean-value k-point, away from Γ, VASP relaxed eleven defect structures with PBEsol, and then, with r²SCAN, the best at each charge that the defect held. A relaxation stops, often at its first step in the second functional, once it is predicted to gain under 4 meV more in the first or 8 meV in the second, and that gain is counted. One that runs out of steps may have up to 50 meV left. The size correction (after Kumagai and Oba) uses a static permittivity of 16.2 to 16.9 by axis.", "The remaining notes are on the crystal's structure and ground state.", "r²SCAN puts Cu's and Ag's filled d levels too high, so such a compound's gap is typically 0.6 to 1.1 eV too narrow, and can close."], "caution": "Some of these results are doubtful; see the notes after them.", "structure": {"cell": {"a": 10.267, "c": 6.18}, "sites": [["Y", "6c", 0.1406, 0.3573, 0], ["Cu", "2a", 0, 0, 0.4282], ["Ge", "2b", "1/3", "2/3", 0.5832], ["Se", "2b", "1/3", "2/3", 0.2038], ["Se", "6c", 0.0938, 0.5724, 0.7456], ["Se", "6c", 0.1064, 0.2615, 0.4491]], "relaxed_in": "r²SCAN", "starting_structure": "a calculated one from the Materials Project"}, "values": {"host_band_gap_eV": 2.06, "stable_charges": [0, -1], "further_charges_may_be_stable": true, "transition_levels": [{"charges": "0/-1", "above_valence_band_eV": 0.37, "below_conduction_band_eV": 1.69}], "formation_energy_with_fermi_level_at_valence_band_top_eV": {"+1": 1.9, "0": 1.34, "-1": 1.72}, "formation_energy_with_fermi_level_in_mid_gap_eV": 0.69, "growth_for_these_energies": {"favours_the_defect": "most", "chemical_potentials_from_elements_at_0_K_eV": {"Ge": 0.0, "Y": -4.78}, "in_equilibrium_with": ["the phases into which the crystal would decompose, in its place", "elemental Ge", "solid GeSe₂ from the Materials Project", "solid Y₂Se₃ from the Materials Project"]}, "unpaired_electrons": {"0": 1, "-1": 0}}, "ground_state": {"method": "r²SCAN", "program": "our DFT code", "energy_above_hull_meV_per_atom": 9, "magnetic_order": "none"}, "notes_on_the_results": {"notes": ["Aligned by the mean electrostatic potential, HSE06's valence-band top lies 0.40 eV below r²SCAN's, and its conduction-band bottom 0.17 eV above r²SCAN's, whose gap is 1.49 eV with the supercell's settings. Unless it is said below, a deep level stays put while those edges move, so its depth changes by that edge's shift.", "At a charge of 0, with one unpaired electron and 54% of the atoms' spin on one Cu and two Se, it has 5 Se at 2.71 to 2.87 Å, where Y had 7 Se at 2.85 to 3.22 Å and 1 Cu at 3.23 Å (of which 1 Cu is now 3.68 Å away and 2 Se are now 3.31 to 3.50 Å away), and lies 0.6 Å off the site. At a charge of −1, it has 4 Se at 2.64 to 3.38 Å and 1 Cu at 2.82 Å, where Y had 7 Se at 2.85 to 3.22 Å and 1 Cu at 3.23 Å (of which 3 Se are now 3.30 to 3.38 Å away), and lies 0.4 Å off the site.", "These energies put the crystal 9 meV per atom above its competing phases of other formulas, which is within the functional's error, so it is taken as level with them, which narrows the chemical potentials' range or fixes them.", "The following capture's numbers are only for information, and aren't settled, since its level may in truth be shallow. At a charge of 0 the defect can capture an electron from the conduction-band bottom, which frees 1.69 eV. The atoms then move, by 8.6 amu^½ Å in mass-weighted distance, and give 0.34 eV to phonons, so the emission peaks at 1.35 eV. Of that relaxation, 0.11 eV is the correction for the cell's size, mostly for the ions' polarisation beyond it. The motion and its forces are only those within the cell. By the forces that set off that motion, the phonons' mean energy is 14 meV, and so the Huang–Rhys factor is 24. That makes the band 0.16 eV wide at half its height in the cold, and 0.32 eV at 300 K. The two states' parabolas cross 1.3 eV up, which is the classical barrier to capture without light. Any error in HSE06's gap passes into these energies.", "The charge +1 would be stable if its energy weren't taken to move with the valence-band top from r²SCAN to HSE06. In our runs HSE06 gave about two thirds of such defects a positive charge, so any level near that band may be wrong, and +1 may be stable.", "With the Fermi level less than 0.34 eV below the conduction-band bottom its energy is below zero, so it would form until it had pushed the Fermi level back.", "At a charge of +1, where it isn't stable, the last carriers may be the band's own, which only so small a cell holds near the defect. The depth of the level (0/−1) is nearly all the valence-band top's move to HSE06's and the size correction, so it may in truth be shallow. Only the nearest neighbours are listed, so longer bonds may be left out."], "on_the_method": {"known_error": "This sort of defect wasn't checked systematically, but donors' levels deeper than 0.1 eV were 0.4 eV from measured ones on average, and anion vacancies' 0.6 eV; formation energies were 0.5 eV off for Schottky and Frenkel pairs, nearly all in halides, and a like calculation of neutral oxygen vacancies was 0.8 eV off."}}, "run_times": {"this_property": ["Our DFT code, r²SCAN single point (24 atoms, 36 k-points): 33 s on 4 vCPUs (AMD EPYC).", "Our DFT code, HSE06 single point with band energies (24 atoms, 45 k-points, bands at 2 k-points): 3.8 min on 32 vCPUs (AMD EPYC).", "Our DFT code, r²SCAN single point with band energies (24 atoms, 45 k-points, bands at 4 k-points): 33 s on 4 vCPUs (AMD EPYC).", "Our DFT code, r²SCAN DFPT Γ-point phonons, permittivity and Born charges with their ground state (24 atoms, 45 k-points, further k-points of its own for the field's response): 3.3 min on 16 vCPUs (AMD EPYC).", "pydefect, finite-size charge corrections, 20 runs: 2 s each on 4 vCPUs (Intel Xeon), summing to 40 s.", "Its runs, timed or not, include those on the perfect crystal, and any on an element, but not those behind its hull of competing phases."]}}